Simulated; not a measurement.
{"formula": "Y3Se2S2", "space_group": "C2/m", "property": "optical response and colour of a metal", "method": {"name": "r²SCAN+rVV10", "program": "dft", "known_error": "In our tests on 21 metals, its reflectance near 633 nm missed the measured one by 4 percentage points in the median, but by 19 to 28 in copper, TiN and AuAl₂, and in an earlier test by 38 in VN."}, "notes": ["The spectrum is that of independent particles, without local fields or spin–orbit coupling. The free electrons' damping isn't calculated, but taken as 0.1 eV. The transitions between bands are smeared by 0.1 eV, and their lifetimes, which would smooth peaks and dips, are left out.", "A reflectance is a flat surface's at normal incidence, and the colour is that of its mirror reflection in daylight. They and ε are means over polarisations. The film is free-standing and has that mean ε, and the sunlight is AM1.5G. The sphere is far smaller than the wavelength, and a value for a range is a mean over photon energy. The dip is the lowest clear local minimum from 390 to 750 nm, and its place is only rough.", "The lowest plasmon is taken as the first energy at which ε₁ rises through zero with an ε₂ under 2, or under 5 if that zero is sharp. The strongest peak of energy loss can lie far higher."], "structure": {"cell": {"a": 12.977, "b": 3.947, "c": 6.973, "beta": 99.54}, "sites": [["Y", "2a", 0, 0, 0], ["Y", "4i", 0.2428, 0, 0.7471], ["Se", "4i", 0.1229, 0, 0.3728], ["S", "4i", 0.3723, 0, 0.1093]], "relaxed_in": "r²SCAN+rVV10", "starting_structure": "a calculated one from the Alexandria database"}, "values": {"unscreened_plasma_energy_of_free_electrons_eV": 3.23, "least_unscreened_plasma_energy_over_polarisations_eV": 2.63, "polarisation_of_plasmon_and_onset": "in the direction in which the crystal conducts best", "lowest_plasmon_eV": 1.59, "interband_onset_eV": null, "width_of_clear_window_above_plasmon_eV": 1.45, "reflectance_percent": {"450 nm": 19, "550 nm": 12, "633 nm": 9, "650 nm": 9}, "permittivity_at_633_nm": {"ε1": 3.0, "ε2": 0.8}, "dip_in_reflectance": {"wavelength_nm": 660, "reflectance_percent": 9}, "interband_ε2": {"0.5 eV": 3.9, "0.75 eV": 4.3, "1 eV": 2.4, "1.25 eV": 3.2, "1.5 eV": 2.0, "2 eV": 0.64, "3 eV": 1.5, "5 eV": 6.0}, "colour_CIELAB": {"L*": 42, "a*": 0, "b*": -15, "C*": 15}, "sunlight_absorbed_by_an_opaque_piece_percent": 68, "daylight_through_a_10_nm_film_percent": 90, "width_of_hyperbolic_range_eV": 0.12, "absorption_of_a_small_sphere_in_water_um2_per_um3": {"400 to 700 nm": 3.2, "700 to 1350 nm": 21}, "mean_interband_ε2_from_800_to_2500_nm": 3.2}, "ground_state": {"method": "r²SCAN+rVV10", "program": "dft", "energy_above_hull_meV_per_atom": 2, "magnetic_order": "none"}, "notes_on_the_results": {"notes": ["The free electrons' plasma energy is 3.23 eV (4.0 along b, 2.9 at 32° from c and 2.6 at 23° from a). The plasmon is given for light polarised in the direction in which the crystal conducts best. With the transitions between bands, the lowest plasmon lies at 1.59 eV, where that polarisation's ε₁ rises through zero and ε₂, with the free electrons' part, is 0.52.", "Up to 8 eV, the mean ε₂ of the transitions between bands has local peaks of 5.3 at 3.6 eV and 8.1 at 6.5 eV. For light polarised in the direction in which the crystal conducts best, the ε₂ of the transitions between bands is already over 1 at 0.3 eV, the lowest energy that is looked at, so no onset is given. But it falls under 1 higher up. Counting only energies below 5 eV, it stays there longest from 0.39 eV, and that stretch ends at 3.04 eV. It stays under 1 from the plasmon up to 3.04 eV, which is a clear window of 1.45 eV.", "At 633 nm, depending on the polarisation, the reflectance runs from 5 to 14%, a contrast of 8 points by the unrounded values.", "Between 0.5 and 5 eV, a small sphere of it in water absorbs with its most prominent peak at 1.28 eV, where its cross-section for each volume is 57 μm² per μm³ and ε is −3.5 + 0.90i for the polarisation that absorbs most. The sphere's plasmon needs ε₁ near −3.5 and a small ε₂.", "From 1.40 eV to 1.52 eV the crystal is hyperbolic: ε₁ is negative for one polarisation and positive for another, and in both larger in size than ε₂. The loss matters least at 1.44 eV, where ε is −1.4 + 0.66i along b and 1.9 + 0.88i at 37° from c. Its lower end is set by the positive ε₁, and just beyond it ε is 1.6 + 1.7i at 30° from c. Its upper end is set by the negative ε₁, and just beyond it ε is −0.51 + 0.57i along b."]}, "run_times": {"this_property": ["r²SCAN+rVV10 single point with independent-particle optics (7 atoms, 384 k-points, 65 empty bands, k·p interpolation between the k-points): 9.7 min on 16 vCPUs (AMD EPYC)."]}}